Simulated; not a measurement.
{"formula": "C13H21NO4S", "space_group": "C2", "property": "band gap", "method": {"name": "HSE06, without phonons or spin–orbit coupling, but for the values that name the coupling", "program": "dft", "known_error": "In our tests on crystals of molecules or rare-gas atoms, HSE06's gap was 2 to 4.6 eV narrower than our G₀W₀'s and 3.8 narrower than one measured band gap, though 0.3 above one edge of absorption."}, "notes": ["Coordinates of k are in the reciprocal axes of the conventional cell."], "structure": {"cell": {"a": 16.325, "b": 7.455, "c": 11.299, "beta": 115.22}, "sites": [["C", "4c", 0.0005, 0.0035, 0.2823], ["C", "4c", 0.0089, 0.9789, 0.1543], ["C", "4c", 0.0727, 0.1337, 0.3684], ["C", "4c", 0.1074, 0.5, 0.7729], ["C", "4c", 0.1583, 0.7371, 0.6085], ["C", "4c", 0.1653, 0.5407, 0.5676], ["C", "4c", 0.1732, 0.0536, 0.2739], ["C", "4c", 0.1832, 0.2431, 0.2212], ["C", "4c", 0.205, 0.5447, 0.7986], ["C", "4c", 0.2171, 0.738, 0.7584], ["C", "4c", 0.2345, 0.4601, 0.6956], ["C", "4c", 0.2374, 0.9948, 0.0585], ["C", "4c", 0.2493, 0.2592, 0.6989], ["H", "4c", 0.0103, 0.1006, 0.905], ["H", "4c", 0.0091, 0.8748, 0.3324], ["H", "4c", 0.0333, 0.8693, 0.9042], ["H", "4c", 0.0668, 0.0556, 0.7375], ["H", "4c", 0.0618, 0.2677, 0.3238], ["H", "4c", 0.0567, 0.5328, 0.6753], ["H", "4c", 0.0734, 0.146, 0.4652], ["H", "4c", 0.0895, 0.5728, 0.8422], ["H", "4c", 0.0883, 0.7736, 0.5849], ["H", "4c", 0.1014, 0.3572, 0.7905], ["H", "4c", 0.1008, 0.4702, 0.5348], ["H", "4c", 0.1122, 0.3988, 0.0758], ["H", "4c", 0.1662, 0.0256, 0.0246], ["H", "4c", 0.1745, 0.3443, 0.2852], ["H", "4c", 0.1833, 0.8325, 0.5582], ["H", "4c", 0.1869, 0.5308, 0.4895], ["H", "4c", 0.2009, 0.845, 0.811], ["H", "4c", 0.2118, 0.1836, 0.7425], ["H", "4c", 0.2364, 0.2039, 0.603], ["H", "4c", 0.2364, 0.5663, 1.0024], ["H", "4c", 0.2449, 0.8518, 0.0443], ["O", "4c", 0.0895, 0.6297, 0.2704], ["O", "4c", 0.1188, 0.2702, 0.0912], ["O", "4c", 0.117, 0.6484, 0.0747], ["O", "4c", 0.1611, 0.0699, 0.3915], ["N", "4c", 0.1037, 0.94, 0.1803], ["S", "4c", 0.1322, 0.7252, 0.2005]], "relaxed_in": "r²SCAN+rVV10", "starting_structure": "a measured one from the Crystallography Open Database"}, "values": {"band_gap_eV": 6.54, "gap_type": "indirect", "valence_top_at": "Γ", "conduction_bottom_at": "zone-boundary point k = (1, 0, 0)", "least_direct_gap_eV": 6.59, "least_direct_gap_at": "zone-boundary point k = (1, 0, 0)", "band_gap_with_spin_orbit_eV": 6.54}, "ground_state": {"method": "r²SCAN+rVV10", "program": "dft", "energy_above_hull_meV_per_atom": 177, "band_gap_eV": 5.36, "magnetic_order": "none"}, "notes_on_the_results": {"notes": ["Spin–orbit coupling doesn't change the gap in r²SCAN on this structure, and so is taken not to change HSE06's.", "The remaining notes are on the crystal's structure and ground state.", "Its volume ends 5% smaller than in the measured structure from which it began. The calculation leaves out thermal and zero-point expansion."]}, "run_times": {"this_property": ["HSE06 single point with band energies (80 atoms, 12 k-points, bands at 4 k-points): 52 s on 16 vCPUs (Intel Xeon).", "r²SCAN single point, 2 runs (80 atoms): 15 s (18 k-points) and 39 s (60 k-points) on 16 vCPUs (Intel Xeon).", "r²SCAN single point with band energies, 2 runs (80 atoms, 18 k-points): 29 s (bands at 13 k-points) and 69 s (bands at 54 k-points) on 16 vCPUs (Intel Xeon).", "r²SCAN+SOC single point with band energies (80 atoms, 18 k-points, with a search for the band edges over many further k-points): 2.5 min on 16 vCPUs (Intel Xeon).", "Together these used 95 vCPU-minutes.", "Of these, the runs added for a study of the band edges with spin–orbit coupling (methods run: r²SCAN, r²SCAN+SOC) used 81 vCPU-minutes.", "A calculation may also rest on runs that weren't added for it."]}}